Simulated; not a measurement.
{"formula": "Pb4FeSb6S14", "space_group": "P2_1/c", "property": "a calculation that gave no result", "of": "the electronic and static permittivities, Born charges and optical vibrations at Γ", "method": {"name": "the dielectric response, starting from the crystal as relaxed in r²SCAN+D3", "program": "our DFT code", "in_general": "Perturbation theory gives the electronic permittivity and, except in most magnets, the Born charges. Where it can't take the ground state's functional, another stands in. Harmonic vibrations give the ions' part. Against measurements, r²SCAN's electronic permittivity was typically 5% off (HSE06's 2%), at worst 31% high or 66% low, and the top frequency 3%. Across 120 crystals, r²SCAN's static permittivity was typically 4% off below 20, and 21% above. Our DFT code gives the electrons' response and force constants. A repeat uses VASP. Our own scripts take slopes where runs give only forces or Berry phases, impose symmetry and sum rules, find the modes, and apply Gonze and Lee's formulas."}, "notes": ["Its times may leave out other runs that it had begun."], "structure": {"cell": {"a": 4.044, "b": 19.154, "c": 15.604, "beta": 91.86}, "sites": [["Pb", "4e", 0.0347, 0.1389, 0.1779], ["Pb", "4e", 0.0618, 0.2418, 0.4211], ["Fe", "2a", 0, 0, 0], ["Sb", "4e", 0.3729, 0.6597, 0.8723], ["Sb", "4e", 0.3708, 0.5514, 0.1037], ["Sb", "4e", 0.3994, 0.0608, 0.8175], ["S", "4e", 0.0136, 0.6038, 0.581], ["S", "4e", 0.0271, 0.006, 0.2845], ["S", "4e", 0.0497, 0.1034, 0.5015], ["S", "4e", 0.0905, 0.2025, 0.721], ["S", "4e", 0.4243, 0.7303, 0.4511], ["S", "4e", 0.4466, 0.6601, 0.1855], ["S", "4e", 0.4771, 0.5442, 0.4063]], "relaxed_in": "r²SCAN+D3", "starting_structure": "a measured one from the Crystallography Open Database"}, "notes_on_the_results": {"notes": ["It was stopped before it finished."]}, "run_times": {"this_calculation": ["Our DFT code, r²SCAN+D3 single point with Berry-phase polarisation, with its SCF unconverged, 65 runs (50 atoms, 54 k-points, spin-polarised): 25 min to 2.1 h each on 16 vCPUs, summing to 52 h.", "Our DFT code, r²SCAN+D3 single point with Berry-phase polarisation, 5 runs (50 atoms, 54 k-points, spin-polarised): 34 to 66 min each on 32 vCPUs, summing to 4.0 h.", "Our DFT code, r²SCAN+D3 single point with Berry-phase polarisation, 71 runs (50 atoms, 54 k-points, spin-polarised): 31 min to 3.0 h each on 16 vCPUs, summing to 61 h.", "Our DFT code, r²SCAN+D3 finite-difference Γ-point phonons with their ground state, with its SCF unconverged (50 atoms, 20 k-points, spin-polarised): 7.5 min on 16 vCPUs (AMD EPYC).", "Our DFT code, HSE06 single point (50 atoms, 8 k-points, spin-polarised): 9.7 min on 16 vCPUs (Intel Xeon).", "Our DFT code, PBEsol+U single point, 4 runs (50 atoms, spin-polarised): from 31 s (8 k-points) to 2.0 min (40 k-points) on 16 vCPUs, summing to 5.3 min.", "Our DFT code, r²SCAN+D3 finite-difference Γ-point phonons with their ground state (50 atoms, 20 k-points, spin-polarised): 6.6 h on 16 vCPUs (AMD EPYC).", "Our DFT code, HSE06 DFPT permittivity and Born charges with their ground state, unfinished (50 atoms, 8 k-points, spin-polarised): 20 h on 32 vCPUs (Intel Xeon).", "Our DFT code, PBEsol+U search for the lowest filling of the orbitals (50 atoms, 4 k-points, spin-polarised, light settings): 48 s on 16 vCPUs (AMD EPYC).", "Our DFT code, PBEsol+U relaxation (50 atoms, 8 k-points, spin-polarised, 10 steps): 1.9 min on 16 vCPUs (AMD EPYC).", "Our DFT code, PBEsol+U single point with band energies, 4 runs (50 atoms, 40 k-points, spin-polarised): from 1.8 min to 2.2 min (both of those: bands at 43 k-points) on 16 vCPUs, summing to 8.2 min.", "Our DFT code, PBEsol+U DFPT Γ-point phonons, permittivity and Born charges with their ground state (50 atoms, 20 k-points, 48-point k-mesh for the field's response in a reduced basis, spin-polarised): 5.4 h on 32 vCPUs (AMD EPYC).", "Our DFT code, PBEsol+U DFPT permittivity and Born charges with their ground state, 2 runs (50 atoms, spin-polarised): 28 min (20 k-points, 48-point k-mesh for the field's response in a reduced basis) and 2.7 h (80 k-points) on 32 vCPUs (AMD EPYC).", "Together these used 2965 vCPU-hours."]}}